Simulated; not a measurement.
{"formula": "MgZn3", "space_group": "P6_3/mmc", "property": "Bader charges", "method": {"name": "r²SCAN, with Bader's analysis of the density", "program": "our DFT code", "known_error": "In our tests on over 100 crystals, our DFT code's and VASP's mean charges of an element differed by 0.01 e in the median, and by about 0.3 e at most, in perchlorates, where our DFT code's match a calculation with all the electrons."}, "notes": ["Sites are numbered by element in the order of the structure's list, and are given only where an element's atoms differ by 0.05 e or more.", "A Bader charge is not an oxidation state: in a salt it's usually smaller, and in an alloy it also counts how the atoms share the space.", "Our own script averages the atoms' charges, and gives any maximum of the density on a bond between two like atoms of a non-metal or metalloid to those atoms.", "Electrons between the atoms, as in an electride, count as an atom's unless the density has a maximum there."], "caution": "The crystal's structure or ground state is in some doubt; see the notes after the results.", "values": {"mean_charges_e": {"Mg": 1.58, "Zn": -0.53}, "charges_of_unlike_sites_e": {"Zn1": -0.25, "Zn2": -0.66}, "mean_basin_volumes_Å3": {"Mg": 6.3, "Zn": 19.4}}, "structure": {"cell": {"a": 4.292, "c": 8.08}, "sites": [["Mg", "2c", "1/3", "2/3", 0.25], ["Zn", "2a", 0, 0, 0], ["Zn", "4f", "1/3", "2/3", 0.5882]], "relaxed_in": "r²SCAN", "starting_structure": "a calculated one from the Alexandria database"}, "ground_state": {"method": "r²SCAN", "program": "our DFT code", "energy_above_hull_meV_per_atom": 50, "magnetic_order": "none"}, "notes_on_the_results": {"notes": ["The remaining notes are on the crystal's structure and ground state.", "Another structure of this formula, one from Alexandria in space group R-3m, lies 26 meV per atom below the crystal."]}, "run_times": {"this_property": ["Our DFT code, r²SCAN single point with Bader charges (8 atoms, 864 k-points): 30 s on 4 vCPUs (Intel Xeon)."]}}